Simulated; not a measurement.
{"material": "amorphous SiO₂/largely crystalline HfO₂ with an oxide layer of 75% Na and 25% In", "family": "dipole layers between amorphous silica and largely crystalline hafnia", "design": {"dopant": "In", "codopant": "Na", "share": 75}, "added_cations_1e14_per_cm2": {"In": 1.81, "Na": 5.44}, "method": "Learned potentials made this structure. NEP89 quenched the two films, and PET-MAD relaxed them, and then, with every mass set to 25 u, melted the middle of the stack at 5000 K, held it at 3200 K for 4.5 ps, cooled it to 1400 K in 9 ps and then to 100 K, and relaxed it. r²SCAN at 500 eV (PAW, Γ point, dipole correction) then relaxed it for up to 12 steps, towards 0.12 eV/Å. Atoms tagged 0 stayed where the potentials put them, and those tagged 2 moved as one body. The undoped stacks' and crystalline oxides' values were calculated beforehand in the DFT code, with the same PAW files. A threshold shift is the vacuum step of a blank, which is the same stack with a layer of HfO₂, less this stack's.", "check_against_measurements": "This method missed its check: for six elements, differences between mean shifts were 0.32 V off, where 0.25 was allowed and predicting no change gives 0.44. That supports a large change's direction, and not its size. The other quantities are unchecked. No measured shift was compared for In. No measured shift was compared for Na.", "limits": "There is no silicon channel, gate metal or fixed charge, and the layer was put at the interface by hand. The potentials have no explicit long-range electrostatics. PET-MAD's energies favour large dipoles more than r²SCAN's do, so it probably exaggerates differences between layers. The slab's free faces can set its gap. The melt's height is fixed by an assumed volume for each oxide, which the added thickness mostly repeats.", "note": "This is one small glass. Its step scatters from glass to glass by 0.6 to 1.2 V, depending on the layer, so only the mean of many is a prediction. A state's shares are as the DFT code divides it among the atoms, and another division would give other shares.", "zero_of_the_shifts": "The blank only adds HfO₂ to HfO₂, which should shift nothing, yet its vacuum step lies 0.26 ± 0.05 V from that of the stack with no layer, for an unknown cause. So the zero of these shifts is unsure by about that much, and those from the blank were mostly more negative than the measured ones.", "threshold_shift_of_all_cells_V": {"mean": -1.382, "standard_error": 0.087, "cells": 126, "mean_from_the_stack_with_no_layer": -1.115}, "r2SCAN": {"vacuum_step_hafnia_less_silica_eV": -0.737, "slab_gap_eV": 3.108, "highest_filled_state_shares": {"O": 0.93, "Si": 0.05, "Hf": 0.01, "Na": 0.01, "In": 0.0}, "lowest_empty_state_shares": {"O": 0.54, "Si": 0.04, "Hf": 0.1, "Na": 0.11, "In": 0.2}, "threshold_shift_V": -0.553, "largest_force_left_eV_per_angstrom": 0.073, "dopants": {"In": {"effective_coordination_number": 4.72, "oxygen_bond_angstrom": 2.117, "share_of_its_oxygens_on_Si": 0.5, "share_of_its_oxygens_on_Hf": 0.5}, "Na": {"effective_coordination_number": 3.8, "oxygen_bond_angstrom": 2.383, "share_of_its_oxygens_on_Si": 0.52, "share_of_its_oxygens_on_Hf": 0.56}}, "Si_O_Si_bridges": 45, "oxygens_on_one_Si": 7, "O_O_bonds": 0}, "structure_from_the_learned_potentials": {"cell_angstrom": [10.5, 10.5, 28.0], "elements": "O O O Si O Si Si Si Si O O O Si O O Si O O Si O Si O O Si O Si O Si O Si O O O O O Si O O Si O Si O O O O O O Si O O O O O O O Si O Si Si Si Si O Si O O O O O Si O O O O Hf O Hf Hf O O O O O O O O O Hf Hf O O O Hf O Hf O O O O Hf O Hf O O O Hf O Hf Hf O O O O Hf Hf Hf O Hf Hf O Hf O O O Hf Hf Hf O O O Hf O Hf O O O O O O O O Hf O O O Na O O O In Na In Na Na O O O Na Na", "tags": "10100111100101111100001100001000111111010101001000010001111010110101010022122122122221112121112222212211211121221221111211112212122111212111122211111111111111", "positions_angstrom": [[2.846, 5.287, 10.024], [8.64, 5.703, 7.39], [2.126, 9.746, 9.013], [5.654, 4.928, 6.58], [6.681, 10.021, 8.689], [5.885, 0.901, 9.021], [0.415, 4.094, 11.545], [2.525, 6.19, 11.562], [1.626, 4.823, 9.084], [6.353, 4.644, 8.026], [8.553, 8.902, 7.271], [2.444, 1.156, 12.151], [1.719, 0.686, 8.371], [0.209, 2.547, 11.927], [7.424, 6.382, 11.696], [9.055, 10.344, 11.293], [6.841, 3.604, 14.663], [0.124, 0.01, 11.668], [2.967, 1.622, 5.802], [2.766, 3.223, 5.49], [8.082, 9.222, 8.769], [2.188, 3.916, 7.859], [7.861, 7.834, 9.599], [1.115, 1.315, 11.33], [8.873, 7.211, 5.242], [7.969, 4.474, 8.236], [9.904, 9.843, 5.23], [2.728, 4.519, 6.444], [9.64, 5.021, 12.009], [0.227, 0.651, 5.772], [0.451, 7.987, 6.612], [4.494, 1.259, 5.308], [7.372, 3.672, 11.85], [9.051, 10.162, 9.67], [8.281, 4.738, 9.76], [2.728, 8.266, 9.254], [1.317, 1.512, 9.711], [6.202, 8.851, 11.355], [8.563, 2.838, 5.849], [4.601, 2.151, 15.224], [8.208, 5.837, 5.819], [6.554, 2.005, 10.034], [2.876, 1.287, 7.396], [8.109, 1.016, 11.829], [8.455, 3.114, 7.462], [5.592, 3.574, 5.714], [1.743, 4.728, 12.16], [9.53, 8.482, 6.058], [0.432, 0.506, 7.387], [6.58, 5.996, 5.772], [1.726, 0.815, 5.109], [1.95, 7.495, 10.447], [4.114, 5.325, 6.706], [0.811, 6.047, 8.398], [7.326, 1.817, 5.433], [7.492, 7.932, 11.191], [4.726, 0.298, 10.023], [6.073, 2.234, 14.473], [4.723, 9.379, 10.888], [1.43, 6.865, 7.146], [6.908, 2.13, 11.644], [1.761, 5.754, 5.995], [8.169, 4.95, 11.349], [0.476, 4.098, 9.931], [8.563, 4.352, 5.163], [4.088, 6.175, 12.044], [5.712, 1.647, 7.547], [4.283, 8.291, 9.736], [5.797, 2.002, 5.976], [1.85, 7.077, 12.856], [2.737, 7.598, 7.776], [9.898, 2.016, 5.468], [8.274, 3.074, 21.077], [9.748, 10.073, 22.462], [7.041, 9.849, 17.35], [9.75, 3.074, 22.462], [1.91, 8.323, 21.359], [1.816, 1.366, 19.35], [0.544, 4.822, 22.829], [3.024, 6.573, 21.074], [2.652, 8.532, 15.088], [5.744, 6.575, 20.88], [8.602, 1.325, 22.89], [3.351, 4.824, 22.888], [8.272, 6.577, 21.078], [3.159, 5.228, 15.106], [5.578, 2.964, 18.812], [3.082, 8.468, 17.147], [0.543, 8.324, 22.832], [4.427, 4.678, 18.487], [5.743, 10.074, 20.881], [5.598, 10.19, 18.687], [4.193, 6.729, 17.078], [0.677, 10.232, 18.753], [0.497, 3.073, 20.874], [5.792, 1.323, 22.837], [3.026, 3.074, 21.074], [8.603, 8.326, 22.891], [4.497, 3.072, 22.464], [4.445, 1.381, 18.305], [7.161, 1.325, 21.366], [3.35, 1.324, 22.887], [6.97, 8.126, 19.227], [6.823, 6.405, 17.145], [7.162, 4.824, 21.364], [6.814, 1.301, 19.318], [5.472, 6.608, 18.689], [3.241, 1.323, 16.492], [0.494, 10.072, 20.875], [4.463, 8.479, 18.79], [0.495, 6.574, 20.875], [8.604, 4.826, 22.889], [0.511, 6.755, 18.737], [7.159, 8.325, 21.367], [1.913, 4.822, 21.359], [2.058, 10.224, 17.304], [2.939, 5.094, 17.038], [6.362, 9.446, 15.402], [6.97, 4.834, 19.275], [4.494, 10.073, 22.465], [3.853, 9.306, 12.208], [8.679, 8.835, 11.896], [4.577, 9.909, 16.557], [8.176, 8.055, 17.536], [1.912, 1.324, 21.358], [9.748, 6.574, 22.462], [10.071, 1.222, 18.187], [5.792, 4.823, 22.834], [6.757, 3.128, 17.291], [4.495, 6.572, 22.464], [5.747, 3.073, 20.88], [7.958, 4.67, 17.553], [9.917, 8.682, 18.298], [8.066, 8.384, 15.586], [3.35, 8.324, 22.886], [5.498, 7.956, 14.446], [0.543, 1.324, 22.83], [9.27, 6.298, 17.887], [1.616, 6.71, 17.047], [9.657, 3.715, 17.603], [0.688, 2.924, 18.595], [3.022, 10.074, 21.074], [8.272, 10.075, 21.078], [5.791, 8.324, 22.839], [0.342, 8.147, 11.734], [5.792, 1.93, 12.79], [6.823, 0.808, 14.866], [1.799, 8.305, 19.188], [3.719, 7.033, 13.954], [6.401, 5.821, 14.779], [2.672, 10.148, 13.629], [2.976, 3.135, 13.643], [8.179, 1.387, 17.051], [2.233, 3.058, 17.158], [1.478, 4.91, 19.066], [2.128, 1.068, 14.925], [0.902, 6.722, 14.84], [5.043, 5.846, 9.996]]}, "structure_after_r2SCAN": {"cell_angstrom": [10.5, 10.5, 28.0], "elements": "O O O Si O Si Si Si Si O O O Si O O Si O O Si O Si O O Si O Si O Si O Si O O O O O Si O O Si O Si O O O O O O Si O O O O O O O Si O Si Si Si Si O Si O O O O O Si O O O O Hf O Hf Hf O O O O O O O O O Hf Hf O O O Hf O Hf O O O O Hf O Hf O O O Hf O Hf Hf O O O O Hf Hf Hf O Hf Hf O Hf O O O Hf Hf Hf O O O Hf O Hf O O O O O O O O Hf O O O Na O O O In Na In Na Na O O O Na Na", "tags": "10100111100101111100001100001000111111010101001000010001111010110101010022122122122221112121112222212211211121221221111211112212122111212111122211111111111111", "positions_angstrom": [[2.897, 5.344, 10.0], [8.64, 5.703, 7.39], [2.125, 9.746, 9.009], [5.654, 4.928, 6.58], [6.681, 10.021, 8.689], [5.885, 0.898, 8.998], [0.528, 4.125, 11.598], [2.649, 6.271, 11.604], [1.667, 4.848, 9.097], [6.353, 4.644, 8.026], [8.553, 8.902, 7.271], [2.609, 1.067, 12.021], [1.719, 0.686, 8.371], [0.442, 2.576, 12.01], [7.56, 6.43, 11.706], [9.146, 10.402, 11.216], [7.535, 3.709, 14.27], [0.2, 0.066, 11.612], [2.967, 1.622, 5.802], [2.766, 3.223, 5.49], [8.082, 9.222, 8.769], [2.188, 3.916, 7.859], [7.937, 7.832, 9.59], [1.238, 1.328, 11.316], [8.873, 7.211, 5.242], [7.969, 4.474, 8.236], [9.904, 9.843, 5.23], [2.728, 4.519, 6.444], [9.683, 4.943, 12.034], [0.227, 0.651, 5.772], [0.451, 7.987, 6.612], [4.494, 1.259, 5.308], [7.282, 3.766, 11.639], [9.085, 10.185, 9.606], [8.392, 4.806, 9.719], [2.738, 8.269, 9.26], [1.361, 1.55, 9.691], [6.314, 8.894, 11.25], [8.563, 2.838, 5.849], [5.448, 2.468, 15.377], [8.208, 5.837, 5.819], [6.561, 2.007, 9.971], [2.876, 1.287, 7.396], [8.245, 1.136, 11.692], [8.455, 3.114, 7.462], [5.592, 3.574, 5.714], [1.823, 4.858, 12.179], [9.53, 8.482, 6.058], [0.432, 0.506, 7.387], [6.58, 5.996, 5.772], [1.726, 0.815, 5.109], [1.991, 7.539, 10.506], [4.114, 5.325, 6.706], [0.811, 6.047, 8.398], [7.326, 1.817, 5.433], [7.606, 7.964, 11.186], [4.733, 0.301, 10.0], [6.695, 2.386, 14.33], [4.818, 9.366, 10.814], [1.43, 6.865, 7.146], [6.987, 2.184, 11.542], [1.761, 5.754, 5.995], [8.244, 4.982, 11.32], [0.561, 4.107, 9.984], [8.563, 4.352, 5.163], [4.262, 6.223, 11.923], [5.712, 1.647, 7.547], [4.314, 8.296, 9.682], [5.797, 2.002, 5.976], [2.165, 7.159, 12.968], [2.737, 7.598, 7.776], [9.898, 2.016, 5.468], [9.247, 3.371, 20.86], [10.721, 10.37, 22.245], [7.91, 10.128, 17.092], [10.722, 3.37, 22.245], [2.883, 8.62, 21.142], [2.764, 1.623, 19.12], [1.517, 5.118, 22.612], [3.996, 6.87, 20.857], [3.332, 8.81, 15.001], [6.718, 6.872, 20.663], [9.576, 1.621, 22.673], [4.324, 5.12, 22.671], [9.245, 6.873, 20.861], [4.206, 5.462, 14.973], [6.605, 3.252, 18.563], [3.955, 8.73, 17.04], [1.516, 8.621, 22.615], [5.422, 4.947, 18.275], [6.716, 10.37, 20.664], [6.533, 10.476, 18.486], [5.108, 7.036, 16.945], [1.52, 10.536, 18.552], [1.47, 3.369, 20.657], [6.765, 1.62, 22.62], [3.999, 3.37, 20.856], [9.576, 8.622, 22.674], [5.47, 3.369, 22.247], [5.404, 1.69, 18.17], [8.134, 1.621, 21.149], [4.323, 1.621, 22.67], [7.926, 8.439, 19.012], [7.73, 6.757, 16.959], [8.135, 5.121, 21.147], [7.803, 1.594, 19.074], [6.406, 6.934, 18.52], [4.04, 1.609, 16.481], [1.467, 10.369, 20.658], [5.39, 8.777, 18.667], [1.468, 6.871, 20.658], [9.577, 5.123, 22.672], [1.405, 7.032, 18.502], [8.132, 8.622, 21.15], [2.886, 5.118, 21.142], [2.866, 10.47, 17.091], [3.889, 5.373, 16.885], [7.115, 9.611, 15.177], [7.964, 5.155, 19.067], [5.467, 10.37, 22.248], [4.033, 9.254, 12.194], [8.772, 8.912, 11.866], [5.415, 10.156, 16.429], [9.08, 8.38, 17.262], [2.884, 1.621, 21.141], [10.721, 6.871, 22.244], [10.996, 1.558, 17.95], [6.765, 5.12, 22.617], [7.771, 3.506, 17.007], [5.468, 6.869, 22.247], [6.72, 3.369, 20.663], [8.925, 5.056, 17.361], [10.783, 8.947, 18.19], [8.941, 8.708, 15.306], [4.323, 8.62, 22.669], [6.138, 8.176, 14.236], [1.516, 1.621, 22.612], [10.313, 6.678, 17.272], [2.556, 6.966, 16.877], [10.586, 4.134, 17.689], [1.634, 3.236, 18.479], [3.995, 10.37, 20.857], [9.245, 10.371, 20.86], [6.764, 8.62, 22.622], [0.558, 8.321, 12.017], [5.974, 1.974, 12.785], [7.474, 0.951, 14.589], [2.713, 8.568, 18.949], [4.247, 7.338, 13.724], [6.673, 5.763, 14.789], [3.231, 10.448, 13.646], [3.638, 3.551, 13.622], [9.08, 1.664, 16.768], [3.104, 3.39, 17.019], [2.461, 5.226, 18.91], [3.016, 1.536, 14.813], [1.288, 7.333, 15.015], [5.094, 5.797, 9.896]]}, "run_times": ["melt and quench of 2 cells with the learned potential PET-MAD, 64 runs (158 atoms): 2,750 to 7,012 s each on 4 vCPUs (AMD EPYC, Intel Xeon).", "r²SCAN relaxation, 126 runs (158 atoms): 117 to 786 s each on 16 vCPUs (AMD EPYC, Intel Xeon).", "HSE06 single point, 4 runs (158 atoms): 365 to 646 s each on 16 vCPUs (AMD EPYC)."]}